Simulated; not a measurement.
{"formula": "V2IrPt8", "space_group": "C2/m", "property": "electric field gradients and quadrupole couplings", "method": {"name": "r²SCAN", "program": "dft", "known_error": "These runs use the DFT code's usual PAW data, as the ground state did."}, "notes": ["The gradients are for atoms at rest. Vzz is the tensor's principal value of largest size. A coupling is the size of eQVzz/h, for the isotope's tabulated quadrupole moment Q (Stone, IAEA, INDC(NDS)-0833, 2021). A site's number counts its element's sites in the structure's order.", "Spin–orbit coupling is left out, which can move the gradients at and beside Ir and Pt. In our tests it moved some heavy elements' by next to nothing, and Bi's in Bi₂Se₃ by over half.", "At V, Pt1, Pt2, Pt3 and Pt4, a coarser mesh of k-points may change the gradient by up to a quarter, or by 0.04 × 10²¹ V/m² where it is small.", "The gradients are those of the magnetic state, whose order, uneven filling of the orbitals or slight distortion can give a site a gradient or an asymmetry that the structure's symmetry forbids. Where it makes a site's atoms differ, the largest is given. An NQR line leaves out the hyperfine field of that order, which would split it.", "The remaining notes are on the crystal's structure and ground state.", "r²SCAN can give a metal moments that are too large, or that the real one lacks, and can choose the wrong order."], "values": {"sites": {"V": {"Vzz_1e21_V_per_m2": -1.55, "asymmetry": 0.32, "isotope": "51V", "quadrupole_coupling_size_MHz": 1.95, "highest_NQR_line_MHz": 0.415}, "Ir": {"Vzz_1e21_V_per_m2": 3.44, "asymmetry": 0.14, "Vzz_axis": "at 67° to its shortest bond (to Pt)", "isotope": "191Ir", "quadrupole_coupling_size_MHz": 67.9, "highest_NQR_line_MHz": 34.0}, "Pt1": {"Vzz_1e21_V_per_m2": 7.45, "asymmetry": 0.13}, "Pt2": {"Vzz_1e21_V_per_m2": -2.99, "asymmetry": 0.67}, "Pt3": {"Vzz_1e21_V_per_m2": 7.53, "asymmetry": 0.65}, "Pt4": {"Vzz_1e21_V_per_m2": 5.55, "asymmetry": 0.08}}}, "structure": {"cell": {"a": 14.023, "b": 3.895, "c": 6.192, "beta": 105.76}, "sites": [["V", "4i", 0.2758, 0, 0.3556], ["Ir", "2a", 0, 0, 0], ["Pt", "4i", 0.0974, 0, 0.4533], ["Pt", "4i", 0.1814, 0, 0.9121], ["Pt", "4i", 0.3552, 0, 0.796], ["Pt", "4i", 0.452, 0, 0.2679]], "relaxed_in": "r²SCAN", "starting_structure": "a calculated one from the Alexandria database"}, "ground_state": {"method": "r²SCAN", "program": "dft", "energy_above_hull_meV_per_atom": 85, "magnetic_order": "ferromagnetic"}, "notes_on_the_results": {"notes": ["By Löwdin's projections in the DFT code, Ir's d orbitals hold 7.98 electrons, and dxy + dx²−y² − (dxz + dyz)/2 − dz² is 0.00, with z along the axis of Vzz. These counts move charge from anions to cations, so they compare only between sites with like neighbours, and to about 0.03 electron. A positive imbalance makes Vzz more positive, but uneven p orbitals, which aren't counted, often outweigh it.", "The gradient at Pt1, Pt2, Pt3 and Pt4 is what is left of large parts that cancel.", "The gradient at Ir is less sure than the known error says.", "We haven't compared a gradient at Pt1, Pt2, Pt3 and Pt4 with measurement, so the known error doesn't cover it."]}, "run_times": {"this_property": ["r²SCAN single point with electric field gradients (11 atoms, 1,280 k-points, spin-polarised): 3.4 min on 16 vCPUs (Intel Xeon).", "r²SCAN single point with electric field gradients on a coarser k-mesh as a check (11 atoms, 600 k-points, spin-polarised): 2.0 min on 16 vCPUs (Intel Xeon).", "r²SCAN single point (11 atoms, 640 k-points, spin-polarised): 2.7 min on 16 vCPUs (Intel Xeon).", "Together these used 2.2 vCPU-hours."]}}